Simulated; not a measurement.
{"formula": "La3B2N4", "space_group": "Immm", "property": "optical response and colour of a metal", "method": {"name": "r²SCAN", "program": "dft", "known_error": "In our tests on 21 metals, its reflectance near 633 nm missed the measured one by 4 percentage points in the median, but by 19 to 28 in copper, TiN and AuAl₂, and in an earlier test by 38 in VN."}, "notes": ["The spectrum is that of independent particles, without local fields or spin–orbit coupling. The free electrons' damping isn't calculated, but taken as 0.1 eV. The transitions between bands are smeared by 0.1 eV, and their lifetimes, which would smooth peaks and dips, are left out.", "A reflectance is a flat surface's at normal incidence, and the colour is that of its mirror reflection in daylight. They and ε are means over polarisations. The film is free-standing and has that mean ε, and the sunlight is AM1.5G. The sphere is far smaller than the wavelength, and a value for a range is a mean over photon energy. The dip is the lowest clear local minimum from 390 to 750 nm, and its place is only rough.", "r²SCAN misplaces the f levels of La, so the transitions from or to them are unreliable.", "The lowest plasmon is taken as the first energy at which ε₁ rises through zero with an ε₂ under 2, or under 5 if that zero is sharp. The strongest peak of energy loss can lie far higher. Over 8 eV ε₁ often grazes zero, so the plasmon can be many eV wide, and another zero could have counted. Its energy hasn't been tested against measurement."], "structure": {"cell": {"a": 3.632, "b": 6.418, "c": 11.003}, "sites": [["La", "2a", 0, 0, 0], ["La", "4j", 0.5, 0, 0.2993], ["B", "4h", 0, 0.1418, 0.5], ["N", "8l", 0, 0.2542, 0.3829]], "relaxed_in": "r²SCAN", "starting_structure": "a calculated one from the Materials Project"}, "values": {"unscreened_plasma_energy_of_free_electrons_eV": 2.45, "least_unscreened_plasma_energy_over_polarisations_eV": 1.83, "polarisation_of_plasmon_and_onset": "along a", "lowest_plasmon_eV": 12.94, "interband_onset_eV": 0.36, "reflectance_percent": {"450 nm": 23, "550 nm": 22, "633 nm": 20, "650 nm": 20}, "permittivity_at_633_nm": {"ε1": 6.0, "ε2": 3.3}, "dip_in_reflectance": {"wavelength_nm": 740, "reflectance_percent": 19}, "interband_ε2": {"0.5 eV": 12, "0.75 eV": 5.0, "1 eV": 5.3, "1.25 eV": 3.0, "1.5 eV": 2.4, "2 eV": 3.1, "3 eV": 4.0, "5 eV": 5.7}, "colour_CIELAB": {"L*": 53, "a*": -2, "b*": -3, "C*": 3}, "sunlight_absorbed_by_an_opaque_piece_percent": 73, "daylight_through_a_10_nm_film_percent": 68, "width_of_hyperbolic_range_eV": 0.07, "absorption_of_a_small_sphere_in_water_um2_per_um3": {"400 to 700 nm": 7.7, "700 to 1350 nm": 10}, "mean_interband_ε2_from_800_to_2500_nm": 4.8}, "ground_state": {"method": "r²SCAN", "program": "dft", "energy_above_hull_meV_per_atom": 0, "magnetic_order": "none"}, "notes_on_the_results": {"notes": ["The free electrons' plasma energy is 2.45 eV (3.0 along a, 2.4 along b and 1.8 along c). The plasmon is given for light polarised along a, where the crystal conducts best. That polarisation's ε₁ first rises through zero at 0.80 eV, but with an ε₂ of 4.6 that is too damped to count as a plasmon. With such a loss a zero counts only if its width is under a fifth of its energy, and this one's is 0.20 eV, which depends on the assumed damping. The lowest zero that is sharp, or has little loss, is the plasmon at 12.94 eV. By axis, the lowest plasmons are: none under 8 eV (a zero at 0.80 eV is too damped) along a, none under 8 eV (a zero at 1.33 eV is too damped) along b and 0.59 eV along c.", "Up to 8 eV, the mean ε₂ of the transitions between bands has local peaks of 12 at 0.5 eV and 8.0 at 6.8 eV. For light polarised along a, the ε₂ of the transitions between bands first reaches 1 at 0.36 eV. A clear window, in which it stays under 1 just above the plasmon, is looked for only where the plasmon lies under 5 eV.", "At 633 nm, by axis, ε is 3.5 + 2.4i along a, 4.5 + 2.7i along b and 10 + 4.7i along c. Depending on the polarisation, it reflects 14% along a, 17% along b and 30% along c, a contrast of 16 points.", "Between 0.5 and 5 eV, a small sphere of it in water absorbs with its most prominent peak at 1.20 eV, where its cross-section for each volume is 16 μm² per μm³ and ε is −1.8 + 3.5i for the polarisation that absorbs most. By 5 eV that cross-section has risen further, to 29. The sphere's plasmon needs ε₁ near −3.5 and a small ε₂.", "From 0.64 eV to 0.71 eV the crystal is hyperbolic: ε₁ is negative for one polarisation and positive for another, and in both larger in size than ε₂. The loss matters least at 0.67 eV, where ε is −7.0 + 4.6i along a, −16 + 19i along b and 2.3 + 1.3i along c. Its lower end is set by the positive ε₁, where ε is 1.3 + 1.5i along c. Its upper end is set by the negative ε₁, where ε is −4.0 + 4.3i along a."]}, "run_times": {"this_property": ["r²SCAN single point with independent-particle optics (9 atoms, 480 k-points, 76 empty bands): 29 min on 4 vCPUs (AMD EPYC)."]}}